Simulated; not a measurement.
{"formula": "La2MgAu4Sn3", "space_group": "P-4m2", "property": "orbital make-up of the electronic states", "method": {"name": "r²SCAN, with Löwdin's projections of the states", "program": "our DFT code", "known_error": "In our tests on 61 crystals, our DFT code and VASP agreed within 0.05 eV on a centre and 1 point on a share nine times in ten, but another choice of orbitals often changes a share by 10 to 60% of itself, and typically moves a centre by 0.1 eV, or by 0.3 for an early metal's d and 0.7 for a metal's p."}, "notes": ["Our DFT code projects the states on free atoms' orbitals, made orthogonal by Löwdin's method, and our own script averages over energy, so counts and shares are approximate.", "A shell's centre is the mean energy of the middle 80% of its filled states, over all its element's atoms, and its marks are the means around their 10% and 90% points. Its count includes its share of the bonds, so a formally empty shell has one too.", "Energies are from the Fermi level, and states are counted down to −12 eV, or −17 for La 5d, Sn 5s and Sn 5p. A shell may have gaps between its marks, so its centre is a mean and needn't be a level. Weight in a distant band can pull a mark far out, and the centre too.", "Densities of states are of both spins, and are converged to about 5%, except beside narrow peaks and in dips. Those at the Fermi level are averaged over about 0.1 eV, so beside a steep edge they take in its tail.", "The rest of the states lies in shells that aren't named, such as most elements' outer s, or in no orbital, as between the atoms. Most metals' empty p shells aren't projected on, so their neighbours' counts and shares take in part of that weight.", "The d shell of La is wide enough to take in part of the neighbours' states, so its weight in the filled states and at the Fermi level can be too high.", "The f shell of La is empty in the free atom, so its count is mixed in from other states, and its weight in the filled states and at the Fermi level depends much on the projection.", "These states are calculated without spin–orbit coupling, which would split Au 5d and Sn 5p."], "values": {"filled_shells": {"La 5d": {"electrons_per_atom": 2.2, "centre_eV": -2.19, "lower_mark_eV": -6.8, "upper_mark_eV": -0.3}, "La 4f": {"electrons_per_atom": 0.2, "centre_eV": -1.65, "lower_mark_eV": -5.3, "upper_mark_eV": -0.2}, "Au 5d": {"electrons_per_atom": 9.6, "centre_eV": -5.1, "lower_mark_eV": -6.0, "upper_mark_eV": -3.8}, "Sn 5s": {"electrons_per_atom": 1.5, "centre_eV": -7.82, "lower_mark_eV": -9.5, "upper_mark_eV": -2.6}, "Sn 5p": {"electrons_per_atom": 3.1, "centre_eV": -3.09, "lower_mark_eV": -6.2, "upper_mark_eV": -0.7}}, "states_at_the_fermi_level_per_eV_per_atom": 0.34, "mean_states_per_eV_per_atom_in_ranges_from_the_fermi_level": {"−1.5 to 0 eV": 0.5, "−0.3 to 0 eV": 0.4, "0 to 0.3 eV": 0.33, "0 to 1.5 eV": 0.45}, "shares_at_the_fermi_level_percent": {"La 5d": 39, "Sn 5p": 25, "Au 5d": 8, "La 4f": 6, "Sn 5s": 2, "the rest": 21}, "states_at_the_fermi_level_per_eV_per_atom_of_its_element": {"La 5d": 0.66, "La 4f": 0.099, "Au 5d": 0.068, "Sn 5s": 0.022, "Sn 5p": 0.28}}, "structure": {"cell": {"a": 4.585, "c": 11.362}, "sites": [["La", "2g", 0, 0.5, 0.2649], ["Mg", "1a", 0, 0, 0], ["Au", "1c", 0.5, 0.5, 0.5], ["Au", "1d", 0, 0, 0.5], ["Au", "2g", 0, 0.5, 0.8681], ["Sn", "1b", 0.5, 0.5, 0], ["Sn", "2g", 0, 0.5, 0.6353]], "relaxed_in": "r²SCAN", "starting_structure": "a calculated one from the Alexandria database"}, "ground_state": {"method": "r²SCAN", "program": "our DFT code", "energy_above_hull_meV_per_atom": 15, "magnetic_order": "none"}, "notes_on_the_results": {"notes": ["Within 1.5 eV of the Fermi level the density of states, per eV and atom and averaged over about 0.1 eV, is highest (1.65) at the upper end of that range. Within 1.5 eV of the Fermi level it is lowest (0.23) at +0.85 eV."]}, "run_times": {"this_property": ["Our DFT code, r²SCAN single point with density of states (10 atoms, 192 k-points, 1,176-point k-mesh for the density of states): 50 s on 16 vCPUs (Intel Xeon)."]}}